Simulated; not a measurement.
{"formula": "BaNiIn6", "space_group": "P4/mmm", "property": "relaxed structure and formation energy", "method": {"name": "r²SCAN", "program": "dft", "known_error": "On alloys and other crystals with few anions or none in our tests, it missed measured formation enthalpies by 0.05 eV per atom and volumes by 1.5% on average. Its competing phases and elements may have used any of our builds. Put on one zero, their energies agreed within 0.13 meV per atom in nine of ten, but about one magnetic run in fifty ended in another state."}, "notes": ["A learned potential took the relaxation's first steps, and DFT finished it. No distortion of lower symmetry was looked for, except any that an order of spins or orbitals brings, so the crystal may be unstable against one.", "The hull is built from a list of measured and predicted phases of these elements, in the same method. Most of those were relaxed by a learned potential and then loosely by DFT, which in a few left the potential's cell as it was.", "In our tests the cohesive energies of 22 transition metals missed by 0.4 eV per atom on average, and a compound carries its elements' errors in proportion.", "The states at the Fermi level are averaged over about 0.1 eV.", "A label such as In1 counts that element's sites, in the structure's order.", "The formation energy is relative to bcc Ba, ferromagnetic fcc Ni and tetragonal In.", "Our list of phases has no other structure of this formula, so none was compared."], "structure": {"cell": {"a": 4.716, "c": 9.228}, "sites": [["Ba", "1a", 0, 0, 0], ["Ni", "1b", 0, 0, 0.5], ["In", "2h", 0.5, 0.5, 0.1523], ["In", "4i", 0, 0.5, 0.3432]], "relaxed_in": "r²SCAN", "before_relaxation": {"source": "a calculated one from the Alexandria database", "space_group": "P4/mmm", "cell": {"a": 4.791, "c": 9.303}, "sites": [["Ba", "1a", 0, 0, 0], ["Ni", "1b", 0, 0, 0.5], ["In", "2h", 0.5, 0.5, 0.152], ["In", "4i", 0, 0.5, 0.343]]}}, "values": {"formation_energy_eV_per_atom": -0.346, "energy_above_hull_meV_per_atom": 48, "cohesive_energy_eV_per_atom": 2.98, "band_gap_eV": 0.0, "states_at_fermi_level_per_eV_per_atom": 0.32, "unenhanced_sommerfeld_coefficient_mJ_per_K2_per_mol_of_atoms": 0.77, "density_g_per_cm3": 7.16, "volume_Å3_per_atom": 25.66, "magnetic_order": "none", "dimensions_of_bonding": 3, "is_polar": false, "nearest_neighbours_Å": {"Ni–In": 2.77, "In–In": 2.81, "Ba–In": 3.62}, "neighbours": {"Ba": "16 In (8 at 3.62 and 8 at 3.95 Å)", "Ni": "8 In at 2.77 Å [cube]", "In1": "5 In (1 at 2.81 and 4 at 2.94 Å) and 4 Ba at 3.62 Å", "In2": "2 Ni at 2.77 Å, 7 In (1 at 2.89, 2 at 2.94 and 4 at 3.33 Å) and 2 Ba at 3.95 Å"}, "lowest_mixture_of_other_formulas": [{"formula": "BaIn4", "space_group": "I4/mmm", "share_of_atoms": 0.625, "formation_energy_eV_per_atom": -0.513, "structure_is_from": "the Materials Project"}, {"formula": "Ni3In7", "space_group": "Im-3m", "share_of_atoms": 0.25, "formation_energy_eV_per_atom": -0.183, "structure_is_from": "the Materials Project"}, {"formula": "Ni2In3", "space_group": "P-3m1", "share_of_atoms": 0.125, "formation_energy_eV_per_atom": -0.223, "structure_is_from": "the Materials Project"}], "energy_above_that_mixture_meV_per_atom": 48}, "notes_on_the_results": {"notes": ["No lower state came from starting with parallel or opposed spins."]}, "run_times": {"relaxation_and_ground_state": ["The learned potential PET-OMat, first guess at the structure, which DFT may not use (8 atoms): 10 s on 4 vCPUs (AMD EPYC).", "r²SCAN single point, 11 runs: from 9 s (8 atoms, 200 k-points, light settings) to 24 s (16 atoms, 100 k-points, spin-polarised, light settings) on 4 vCPUs (AMD EPYC), summing to 2.8 min.", "r²SCAN single point (16 atoms, 128 k-points, spin-polarised, light settings): 14 s on 16 vCPUs (AMD EPYC).", "r²SCAN relaxation (8 atoms, 192 k-points, 5 steps): 15 s on 4 vCPUs (AMD EPYC).", "r²SCAN single point with band energies (8 atoms, 216 k-points, bands at 121 k-points): 9 s on 16 vCPUs (AMD EPYC).", "Together these used 19 vCPU-minutes."]}}